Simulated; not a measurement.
{"series": "Light impurities in NbO-type WN, between the sites", "what_changes": "the guest", "about": "These values are gathered from the members' own records, and the series may have further members that aren't given here. A pair of members is compared in the methods that have both. The methods disagree on it if two put it in opposite orders, each by more than any stated margin, and it's otherwise too close to tell if one is within that margin. Signs are counted likewise. A percentage is null where the mean size is within the margin. Agreement between methods doesn't show that they're right.", "quantities": [{"quantity": "the static solution energy from the guest's element, in eV", "methods_and_checks": ["Calculated in VASP, in an ideal crystal, at r²SCAN's structures, which began from learned potentials' searches. The other methods are single points. We found no sound measurement for this sort of guest and host, so these values are unchecked."], "members": [{"member": "H", "note": "The guest's element is taken as H₂ gas.", "r²SCAN": 0.12, "r²SCAN+rVV10": 0.08, "PBEsol": -0.15, "RPBE": 0.25}, {"member": "He", "note": "The guest's element is taken as He gas.", "r²SCAN": 1.52, "r²SCAN+rVV10": 1.44, "PBEsol": 1.38, "RPBE": 1.75}, {"member": "B", "note": "The guest's element is taken as α-rhombohedral B.", "r²SCAN": -0.28, "r²SCAN+rVV10": -0.29, "PBEsol": -0.21, "RPBE": -0.18}, {"member": "C", "note": "The guest's element is taken as diamond, which is not its standard state.", "r²SCAN": 0.17, "r²SCAN+rVV10": 0.15, "PBEsol": 0.19, "RPBE": 0.27}, {"member": "O", "note": "The guest's element is taken as O₂ gas. In its lowest form the guest has taken a host atom's site, and pushed that atom out. This crystal has empty places, and in the lowest interstitial at least one of its atoms has left its own site, which may take a high barrier. By the quicker settings, the guest in the undisturbed crystal lies about 1.5 eV higher, and would have a higher solution energy, a stronger binding to vacancies and perhaps a lower barrier, by up to that much. Its own record lists a doubt.", "r²SCAN": -2.15, "r²SCAN+rVV10": -2.27, "PBEsol": -1.92, "RPBE": -1.29}, {"member": "F", "note": "The guest's element is taken as F₂ gas. In its lowest form the guest has taken a host atom's site, and pushed that atom out. This crystal has empty places, and in the lowest interstitial at least one of its atoms has left its own site, which may take a high barrier. By the quicker settings, the guest in the undisturbed crystal lies about 2.6 eV higher, and would have a higher solution energy, a stronger binding to vacancies and perhaps a lower barrier, by up to that much. Its own record lists a doubt.", "r²SCAN": -1.2, "r²SCAN+rVV10": -1.26, "PBEsol": -0.72, "RPBE": -0.34}, {"member": "S", "note": "The guest's element is taken as S₂ gas, which is not its standard state. In its lowest form the guest has taken a host atom's site, and pushed that atom out. This crystal has empty places, and in the lowest interstitial at least one of its atoms has left its own site, which may take a high barrier. By the quicker settings, the guest in the undisturbed crystal lies about 0.4 eV higher, and would have a higher solution energy, a stronger binding to vacancies and perhaps a lower barrier, by up to that much. Its own record lists a doubt.", "r²SCAN": 2.21, "r²SCAN+rVV10": 2.03, "PBEsol": 2.02, "RPBE": 2.66}, {"member": "Cl", "note": "The guest's element is taken as Cl₂ gas. In its lowest form the guest has taken a host atom's site, and pushed that atom out. This crystal has empty places, and in the lowest interstitial at least one of its atoms has left its own site, which may take a high barrier. The values assume that such an atom stays near, though it may go off altogether and leave the guest with a vacancy. By the quicker settings, the guest in the undisturbed crystal lies about 5.0 eV higher, and would have a higher solution energy, a stronger binding to vacancies and perhaps a lower barrier, by up to that much. Its own record lists a doubt.", "r²SCAN": 2.99, "r²SCAN+rVV10": 2.83, "PBEsol": 2.98, "RPBE": 3.61}, {"member": "Ar", "note": "The guest's element is taken as Ar gas. In its lowest form the guest has taken a host atom's site, and pushed that atom out. This crystal has empty places, and in the lowest interstitial at least one of its atoms has left its own site, which may take a high barrier. By the quicker settings, the guest in the undisturbed crystal lies about 2.8 eV higher, and would have a higher solution energy, a stronger binding to vacancies and perhaps a lower barrier, by up to that much. Its own record lists a doubt.", "r²SCAN": 9.16, "r²SCAN+rVV10": 9.02, "PBEsol": 8.89, "RPBE": 9.64}, {"member": "Br", "note": "The guest's element is taken as Br₂ gas, which is not its standard state. In its lowest form the guest has taken a host atom's site, and pushed that atom out. This crystal has empty places, and in the lowest interstitial at least one of its atoms has left its own site, which may take a high barrier. The values assume that such an atom stays near, though it may go off altogether and leave the guest with a vacancy. By the quicker settings, the guest in the undisturbed crystal lies about 4.9 eV higher, and would have a higher solution energy, a stronger binding to vacancies and perhaps a lower barrier, by up to that much. Its own record lists a doubt.", "r²SCAN": 5.18, "r²SCAN+rVV10": 4.97, "PBEsol": 4.75, "RPBE": 5.48}, {"member": "I", "note": "The guest's element is taken as I₂ gas, which is not its standard state. This crystal has empty places, and in the lowest interstitial at least one of its atoms has left its own site, which may take a high barrier. The values assume that such an atom stays near, though it may go off altogether and leave the guest with a vacancy. By the quicker settings, the guest in the undisturbed crystal lies about 3.4 eV higher, and would have a higher solution energy, a stronger binding to vacancies and perhaps a lower barrier, by up to that much. Its own record lists a doubt.", "r²SCAN": 7.97, "r²SCAN+rVV10": 7.71, "PBEsol": 7.21, "RPBE": 8.04}], "agreement": {"margin": 0.03, "all methods": {"on_each_member's_sign": {"disagree": 1}, "on_each_pair's_order": {"agree": 54, "disagree": 0, "too_close_to_tell": 1}}, "r²SCAN+rVV10 against r²SCAN": {"on_each_member's_sign": {"agree": 11, "disagree": 0}, "on_each_pair's_order": {"agree": 55, "disagree": 0}, "mean_difference": -0.116, "mean_absolute_difference_as_percent_of_the_mean_size": 3.9, "mean_absolute_difference_in_changes_between_members_as_percent_of_their_mean_size": 2.3}, "PBEsol against r²SCAN": {"on_each_member's_sign": {"disagree": 1}, "on_each_pair's_order": {"agree": 55, "disagree": 0}, "mean_difference": -0.115, "mean_absolute_difference_as_percent_of_the_mean_size": 8.7, "mean_absolute_difference_in_changes_between_members_as_percent_of_their_mean_size": 9.0}, "RPBE against r²SCAN": {"on_each_member's_sign": {"agree": 11, "disagree": 0}, "on_each_pair's_order": {"agree": 54, "disagree": 0, "too_close_to_tell": 1}, "mean_difference": 0.382, "mean_absolute_difference_as_percent_of_the_mean_size": 12.7, "mean_absolute_difference_in_changes_between_members_as_percent_of_their_mean_size": 8.1}}}, {"quantity": "the static migration barrier in the easiest direction, in eV", "methods_and_checks": [{"for": ["H"], "about": "Calculated in VASP, in an ideal crystal, at r²SCAN's structures, which began from learned potentials' searches. The other methods are single points. A check against measurements of hydrogen in compounds had too few cases for a verdict."}, {"for": ["He", "F", "S", "Cl", "Ar", "Br", "I"], "about": "Calculated in VASP, in an ideal crystal, at r²SCAN's structures, which began from learned potentials' searches. The other methods are single points. We found no sound measurement for this sort of guest and host, so these values are unchecked."}, {"for": ["B", "C", "O"], "about": "Calculated in VASP, in an ideal crystal, at r²SCAN's structures, which began from learned potentials' searches. The other methods are single points. A check against measurements of B, C, N or O in compounds had too few cases for a verdict."}], "members": [{"member": "H", "r²SCAN": 1.84, "r²SCAN+rVV10": 1.84, "PBEsol": 1.69, "RPBE": 1.7}, {"member": "He", "note": "Its own record lists a doubt.", "r²SCAN": 5.2, "r²SCAN+rVV10": 5.36, "PBEsol": 5.22, "RPBE": 4.78}, {"member": "B", "note": "Its own record lists a doubt.", "r²SCAN": 5.52, "r²SCAN+rVV10": 5.58, "PBEsol": 5.34, "RPBE": 5.15}, {"member": "C", "note": "Its own record lists a doubt.", "r²SCAN": 5.69, "r²SCAN+rVV10": 5.77, "PBEsol": 5.54, "RPBE": 5.23}, {"member": "O", "note": "In its lowest form the guest has taken a host atom's site, and pushed that atom out. This crystal has empty places, and in the lowest interstitial at least one of its atoms has left its own site, which may take a high barrier. By the quicker settings, the guest in the undisturbed crystal lies about 1.5 eV higher, and would have a higher solution energy, a stronger binding to vacancies and perhaps a lower barrier, by up to that much. Its own record lists a doubt.", "r²SCAN": 5.87, "r²SCAN+rVV10": 5.85, "PBEsol": 5.53, "RPBE": 5.33}, {"member": "F", "note": "In its lowest form the guest has taken a host atom's site, and pushed that atom out. This crystal has empty places, and in the lowest interstitial at least one of its atoms has left its own site, which may take a high barrier. By the quicker settings, the guest in the undisturbed crystal lies about 2.6 eV higher, and would have a higher solution energy, a stronger binding to vacancies and perhaps a lower barrier, by up to that much. With vacancies in equilibrium, r²SCAN has at most about 10^-1 of the guests as interstitials at 400 °C. Its own record lists a doubt.", "r²SCAN": 4.68, "r²SCAN+rVV10": 4.69, "PBEsol": 4.39, "RPBE": 4.23}, {"member": "S", "note": "In its lowest form the guest has taken a host atom's site, and pushed that atom out. This crystal has empty places, and in the lowest interstitial at least one of its atoms has left its own site, which may take a high barrier. By the quicker settings, the guest in the undisturbed crystal lies about 0.4 eV higher, and would have a higher solution energy, a stronger binding to vacancies and perhaps a lower barrier, by up to that much. With vacancies in equilibrium, r²SCAN has at most about 10^-1 of the guests as interstitials at 400 °C. Its own record lists a doubt.", "r²SCAN": 4.83, "r²SCAN+rVV10": 4.76, "PBEsol": 4.18, "RPBE": 4.16}, {"member": "Cl", "note": "In its lowest form the guest has taken a host atom's site, and pushed that atom out. This crystal has empty places, and in the lowest interstitial at least one of its atoms has left its own site, which may take a high barrier. The values assume that such an atom stays near, though it may go off altogether and leave the guest with a vacancy. By the quicker settings, the guest in the undisturbed crystal lies about 5.0 eV higher, and would have a higher solution energy, a stronger binding to vacancies and perhaps a lower barrier, by up to that much. Its own record lists a doubt.", "r²SCAN": 5.73, "r²SCAN+rVV10": 5.59, "PBEsol": 4.84, "RPBE": 5.08}, {"member": "Ar", "note": "In its lowest form the guest has taken a host atom's site, and pushed that atom out. This crystal has empty places, and in the lowest interstitial at least one of its atoms has left its own site, which may take a high barrier. By the quicker settings, the guest in the undisturbed crystal lies about 2.8 eV higher, and would have a higher solution energy, a stronger binding to vacancies and perhaps a lower barrier, by up to that much. With vacancies in equilibrium, r²SCAN has at most about 10^-13 of the guests as interstitials at 400 °C. Its own record lists a doubt.", "r²SCAN": 3.89, "r²SCAN+rVV10": 3.77, "PBEsol": 3.34, "RPBE": 3.31}, {"member": "Br", "note": "In its lowest form the guest has taken a host atom's site, and pushed that atom out. This crystal has empty places, and in the lowest interstitial at least one of its atoms has left its own site, which may take a high barrier. The values assume that such an atom stays near, though it may go off altogether and leave the guest with a vacancy. By the quicker settings, the guest in the undisturbed crystal lies about 4.9 eV higher, and would have a higher solution energy, a stronger binding to vacancies and perhaps a lower barrier, by up to that much. With vacancies in equilibrium, r²SCAN has at most about 10^-3 of the guests as interstitials at 400 °C. Its own record lists a doubt.", "r²SCAN": 5.27, "r²SCAN+rVV10": 5.16, "PBEsol": 4.53, "RPBE": 4.72}, {"member": "I", "note": "This crystal has empty places, and in the lowest interstitial at least one of its atoms has left its own site, which may take a high barrier. The values assume that such an atom stays near, though it may go off altogether and leave the guest with a vacancy. By the quicker settings, the guest in the undisturbed crystal lies about 3.4 eV higher, and would have a higher solution energy, a stronger binding to vacancies and perhaps a lower barrier, by up to that much. With vacancies in equilibrium, r²SCAN has at most about 10^-3 of the guests as interstitials at 400 °C. Its own record lists a doubt.", "r²SCAN": 4.88, "r²SCAN+rVV10": 4.87, "PBEsol": 4.77, "RPBE": 4.44}], "agreement": {"margin": 0.03, "all methods": {"on_each_member's_sign": {"agree": 11, "disagree": 0}, "on_each_pair's_order": {"agree": 48, "disagree": 6, "too_close_to_tell": 1}}, "r²SCAN+rVV10 against r²SCAN": {"on_each_member's_sign": {"agree": 11, "disagree": 0}, "on_each_pair's_order": {"agree": 52, "disagree": 2, "too_close_to_tell": 1}, "mean_difference": -0.0145, "mean_absolute_difference_as_percent_of_the_mean_size": 1.5, "mean_absolute_difference_in_changes_between_members_as_percent_of_their_mean_size": 9.3}, "PBEsol against r²SCAN": {"on_each_member's_sign": {"agree": 11, "disagree": 0}, "on_each_pair's_order": {"agree": 48, "disagree": 6, "too_close_to_tell": 1}, "mean_difference": -0.366, "mean_absolute_difference_as_percent_of_the_mean_size": 7.6, "mean_absolute_difference_in_changes_between_members_as_percent_of_their_mean_size": 29.5}, "RPBE against r²SCAN": {"on_each_member's_sign": {"agree": 11, "disagree": 0}, "on_each_pair's_order": {"agree": 51, "disagree": 4}, "mean_difference": -0.479, "mean_absolute_difference_as_percent_of_the_mean_size": 9.9, "mean_absolute_difference_in_changes_between_members_as_percent_of_their_mean_size": 14.1}}}, {"quantity": "log₁₀ of a lone interstitial's diffusivity in m²/s, in the fastest direction at 400 °C, by transition-state theory with the guest's own vibrations", "methods_and_checks": [{"for": ["H"], "about": "Calculated in VASP, in an ideal crystal, at r²SCAN's structures, which began from learned potentials' searches. The other methods are single points. A check against measurements of hydrogen in compounds had too few cases for a verdict."}, {"for": ["He", "F", "S", "Cl", "Ar", "Br", "I"], "about": "Calculated in VASP, in an ideal crystal, at r²SCAN's structures, which began from learned potentials' searches. The other methods are single points. We found no sound measurement for this sort of guest and host, so these values are unchecked."}, {"for": ["B", "C", "O"], "about": "Calculated in VASP, in an ideal crystal, at r²SCAN's structures, which began from learned potentials' searches. The other methods are single points. A check against measurements of B, C, N or O in compounds had too few cases for a verdict."}], "members": [{"member": "H", "r²SCAN": -18.8, "r²SCAN+rVV10": -18.8, "PBEsol": -17.7, "RPBE": -17.8}, {"member": "He", "note": "Its own record lists a doubt.", "r²SCAN": -44.4, "r²SCAN+rVV10": -45.6, "PBEsol": -44.6, "RPBE": -41.2}, {"member": "B", "note": "Its own record lists a doubt.", "r²SCAN": -46.0, "r²SCAN+rVV10": -46.5, "PBEsol": -44.8, "RPBE": -43.3}, {"member": "C", "note": "Its own record lists a doubt.", "r²SCAN": -47.6, "r²SCAN+rVV10": -48.3, "PBEsol": -46.6, "RPBE": -44.3}, {"member": "O", "note": "In its lowest form the guest has taken a host atom's site, and pushed that atom out. This crystal has empty places, and in the lowest interstitial at least one of its atoms has left its own site, which may take a high barrier. By the quicker settings, the guest in the undisturbed crystal lies about 1.5 eV higher, and would have a higher solution energy, a stronger binding to vacancies and perhaps a lower barrier, by up to that much. Its own record lists a doubt.", "r²SCAN": -50.8, "r²SCAN+rVV10": -50.6, "PBEsol": -48.3, "RPBE": -46.7}, {"member": "F", "note": "In its lowest form the guest has taken a host atom's site, and pushed that atom out. This crystal has empty places, and in the lowest interstitial at least one of its atoms has left its own site, which may take a high barrier. By the quicker settings, the guest in the undisturbed crystal lies about 2.6 eV higher, and would have a higher solution energy, a stronger binding to vacancies and perhaps a lower barrier, by up to that much. With vacancies in equilibrium, r²SCAN has at most about 10^-1 of the guests as interstitials at 400 °C. Its own record lists a doubt.", "r²SCAN": -42.2, "r²SCAN+rVV10": -42.1, "PBEsol": -39.5, "RPBE": -38.5}, {"member": "S", "note": "In its lowest form the guest has taken a host atom's site, and pushed that atom out. This crystal has empty places, and in the lowest interstitial at least one of its atoms has left its own site, which may take a high barrier. By the quicker settings, the guest in the undisturbed crystal lies about 0.4 eV higher, and would have a higher solution energy, a stronger binding to vacancies and perhaps a lower barrier, by up to that much. With vacancies in equilibrium, r²SCAN has at most about 10^-1 of the guests as interstitials at 400 °C. Its own record lists a doubt.", "r²SCAN": -43.0, "r²SCAN+rVV10": -42.6, "PBEsol": -38.2, "RPBE": -38.0}, {"member": "Cl", "note": "In its lowest form the guest has taken a host atom's site, and pushed that atom out. This crystal has empty places, and in the lowest interstitial at least one of its atoms has left its own site, which may take a high barrier. The values assume that such an atom stays near, though it may go off altogether and leave the guest with a vacancy. By the quicker settings, the guest in the undisturbed crystal lies about 5.0 eV higher, and would have a higher solution energy, a stronger binding to vacancies and perhaps a lower barrier, by up to that much. Its own record lists a doubt.", "r²SCAN": -50.8, "r²SCAN+rVV10": -49.7, "PBEsol": -44.2, "RPBE": -46.0}, {"member": "Ar", "note": "In its lowest form the guest has taken a host atom's site, and pushed that atom out. This crystal has empty places, and in the lowest interstitial at least one of its atoms has left its own site, which may take a high barrier. By the quicker settings, the guest in the undisturbed crystal lies about 2.8 eV higher, and would have a higher solution energy, a stronger binding to vacancies and perhaps a lower barrier, by up to that much. With vacancies in equilibrium, r²SCAN has at most about 10^-13 of the guests as interstitials at 400 °C. Its own record lists a doubt.", "r²SCAN": -36.8, "r²SCAN+rVV10": -36.0, "PBEsol": -32.7, "RPBE": -32.5}, {"member": "Br", "note": "In its lowest form the guest has taken a host atom's site, and pushed that atom out. This crystal has empty places, and in the lowest interstitial at least one of its atoms has left its own site, which may take a high barrier. The values assume that such an atom stays near, though it may go off altogether and leave the guest with a vacancy. By the quicker settings, the guest in the undisturbed crystal lies about 4.9 eV higher, and would have a higher solution energy, a stronger binding to vacancies and perhaps a lower barrier, by up to that much. With vacancies in equilibrium, r²SCAN has at most about 10^-3 of the guests as interstitials at 400 °C. Its own record lists a doubt.", "r²SCAN": -47.7, "r²SCAN+rVV10": -46.8, "PBEsol": -42.0, "RPBE": -43.6}, {"member": "I", "note": "This crystal has empty places, and in the lowest interstitial at least one of its atoms has left its own site, which may take a high barrier. The values assume that such an atom stays near, though it may go off altogether and leave the guest with a vacancy. By the quicker settings, the guest in the undisturbed crystal lies about 3.4 eV higher, and would have a higher solution energy, a stronger binding to vacancies and perhaps a lower barrier, by up to that much. With vacancies in equilibrium, r²SCAN has at most about 10^-3 of the guests as interstitials at 400 °C. Its own record lists a doubt.", "r²SCAN": -44.6, "r²SCAN+rVV10": -44.7, "PBEsol": -43.3, "RPBE": -40.9}], "agreement": {"margin": 0.3, "all methods": {"on_each_member's_sign": {"agree": 11, "disagree": 0}, "on_each_pair's_order": {"agree": 44, "disagree": 7, "too_close_to_tell": 4}}, "r²SCAN+rVV10 against r²SCAN": {"on_each_member's_sign": {"agree": 11, "disagree": 0}, "on_each_pair's_order": {"agree": 51, "disagree": 0, "too_close_to_tell": 4}, "mean_difference": 0.0909, "mean_absolute_difference_as_percent_of_the_mean_size": 1.3, "mean_absolute_difference_in_changes_between_members_as_percent_of_their_mean_size": 9.5}, "PBEsol against r²SCAN": {"on_each_member's_sign": {"agree": 11, "disagree": 0}, "on_each_pair's_order": {"agree": 44, "disagree": 7, "too_close_to_tell": 4}, "mean_difference": 2.8, "mean_absolute_difference_as_percent_of_the_mean_size": 6.6, "mean_absolute_difference_in_changes_between_members_as_percent_of_their_mean_size": 29.2}, "RPBE against r²SCAN": {"on_each_member's_sign": {"agree": 11, "disagree": 0}, "on_each_pair's_order": {"agree": 50, "disagree": 1, "too_close_to_tell": 4}, "mean_difference": 3.63, "mean_absolute_difference_as_percent_of_the_mean_size": 8.4, "mean_absolute_difference_in_changes_between_members_as_percent_of_their_mean_size": 13.9}}}]}